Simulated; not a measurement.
{"formula": "Bi3AlO6", "space_group": "Cmc2_1", "property": "point defect", "of": {"defect": "Bi vacancy", "site_is_one_of": [["Bi", "4a", 0, 0.1037, 0], ["Bi", "8b", 0.1919, 0.3851, -0.0128]]}, "method": {"name": "r²SCAN supercell at one k-point, searched from several starting structures in PBEsol, corrected for its size, and set against HSE06's band edges", "program": "VASP 6.6.1, with our DFT code for the band edges and the permittivity, and pydefect 0.10.1 for the correction"}, "notes": ["Charges from +3 to −3 were calculated, in a supercell of 80 atoms whose images lie 10.8 Å apart. There, at one mean-value k-point, away from Γ, VASP relaxed 50 defect structures with PBEsol, and then, with r²SCAN, the best at each charge that the defect held. A relaxation stops, often at its first step in the second functional, once it is predicted to gain under 4 meV more in the first or 8 meV in the second, and that gain is counted. One that runs out of steps may have up to 50 meV left. The size correction (after Kumagai and Oba) uses a static permittivity taken as 35 to over 200 by axis. In our DFT code's perturbation theory with r²SCAN a polar vibration is imaginary, at 121i cm⁻¹, so the crystal has no static permittivity of its own, and that vibration is taken as real and very soft.", "The band edges are HSE06's, by our DFT code, 3.7 eV apart. Aligned by the mean electrostatic potential, HSE06's valence-band top lies 0.49 eV below r²SCAN's, and its conduction-band bottom 0.18 eV above r²SCAN's, whose gap is 3.03 eV with the supercell's settings. These values leave out spin–orbit coupling, which narrows the ground state's gap by 0.54 eV. Unless it is said below, a deep level stays put while those edges move, so its depth changes by that edge's shift.", "Only the nearest neighbours are listed, so longer bonds may be left out.", "The remaining notes are on the crystal's structure and ground state.", "With spin–orbit coupling a gap in r²SCAN is usually too narrow, so it needn't be nearer the real one than the gap without."], "caution": "Some of these results are doubtful; see the notes after them.", "structure": {"cell": {"a": 9.379, "b": 11.699, "c": 5.453}, "sites": [["Bi", "4a", 0, 0.1037, 0], ["Bi", "8b", 0.1919, 0.3851, -0.0128], ["Al", "4a", 0, 0.3031, 0.5456], ["O", "4a", 0, 0.2757, 0.2301], ["O", "4a", 0, 0.4387, 0.6906], ["O", "8b", 0.1574, 0.246, 0.6874], ["O", "8b", 0.1538, 0.028, 0.2507]], "relaxed_in": "r²SCAN", "starting_structure": "a calculated one from the Alexandria database"}, "values": {"stable_charges": null, "transition_levels": null, "formation_energy_with_fermi_level_at_valence_band_top_eV": null, "formation_energy_with_fermi_level_in_mid_gap_eV": null}, "ground_state": {"method": "r²SCAN", "program": "our DFT code", "energy_above_hull_meV_per_atom": 85, "magnetic_order": "none"}, "notes_on_the_results": {"notes": ["By its imaginary polar vibration the perfect crystal would distort at 0 K, and these numbers are for the undistorted form.", "The defect's levels aren't settled, since at a charge of +3, +2, +1 and 0 the whole cell rearranged. Started from the same rearrangement, the perfect supercell falls by 0.76 eV in PBEsol, so at the search's rough settings the crystal itself isn't stable.", "The study goes on without counting those runs of the defect, so none of the numbers below is settled. That leaves no calculated state at a charge of +3 and 0, though one there may be stable. It may lie far lower, so any formation energy below may be far too high, and any charge beyond those that were calculated is a guess. Started from the distortion around one of the defect's states, the perfect supercell falls by 0.76 eV in PBEsol, and each state's energy may hold a gain of that kind. As the Fermi level rises through the gap, the defect's charge goes from +2 to −1, then −3. (+2/−1) isn't settled: at a charge of 0, a state that holds its hole may be missing. Whatever that state's energy, the charges +1 and −1 cross 0.35 eV above the valence-band top and 3.35 eV below the conduction-band bottom, so the acceptor level is at least that deep. The charge of +2 may not be stable at all, since the state at a charge of 0 may lie lower. (−1/−3) lies 1.01 eV above the valence-band top and 2.69 eV below the conduction-band bottom. It takes more than one electron at once (negative U), and there the charge −2 lies 0.86 eV higher.", "At a charge of −3, its 6 nearest O (at first 2.19 to 2.64 Å away) move by up to 0.4 Å outwards and 0.1 Å inwards. At a charge of −1, its 6 nearest O (at first 2.19 to 2.64 Å away) move by 0.1 to 0.6 Å outwards. At a charge of +2, with one unpaired electron and 86% of the atoms' spin on two O, one O atom nearby moves 1.7 Å, and then has 1 O at 1.34 Å, while one other O atom moves 0.9 Å towards the site.", "Formation energy, not settled: −0.47 eV with the Fermi level in mid-gap (1.35 eV at the valence-band top and −6.02 eV at the conduction-band bottom), under the conditions of growth that favour the defect most, with a chemical potential, counted from the element at 0 K, of −1.56 eV for Bi, in equilibrium with O₂ gas at 1000 K and 1 bar and solid Bi₂O₃ from the Materials Project. Under the conditions that favour it least, it costs 1.56 eV more. Where the energy is below zero, the defect would form until it had moved the Fermi level. These energies put the crystal 85 meV per atom above its competing phases of other formulas, so it is taken as level with them, which narrows the chemical potentials' range or fixes them.", "At a charge of +2 the defect can capture an electron from the conduction-band bottom, which frees 2.68 eV. Its luminescence isn't settled, since its levels aren't, so these numbers are only for information. The atoms then move, by 7.1 amu^½ Å in mass-weighted distance, and give 0.94 eV to phonons, so the emission peaks at 1.75 eV. Of that relaxation, 0.30 eV is the correction for the cell's size, mostly for the ions' polarisation beyond it. The motion and its forces are only those within the cell. By the forces that set off that motion, the phonons' mean energy is 75 meV, and so the Huang–Rhys factor is 13. That makes the band 0.62 eV wide at half its height in the cold, and 0.66 eV at 300 K. The two states' parabolas cross 0.81 eV up, which is the classical barrier to capture without light. Any error in HSE06's gap passes into these energies. This capture is at the level (+2/+1), 1.02 eV above the valence-band top and 2.68 eV below the conduction-band bottom. That isn't among the levels above, since the state at a charge of +1 misses being stable by 0.44 eV where it comes nearest. In that state, one O atom nearby moves 1.5 Å, and then has 1 O at 1.44 Å.", "At a charge of +2, +1, 0 and −1 at least one starting structure didn't settle, or rearranged the whole cell, and is left out. It didn't settle on every site, so a lower one may have been missed. At a charge of −1 or above, the vacancy's holes can bond the anions around it in many ways. So further starting structures brought those anions together, or moved one towards the empty site. The most promising new structures, if any, were also relaxed in r²SCAN, and count where it finds them clearly lower. A still lower one isn't ruled out. Not every starting structure settled in the search for a distortion that traps a hole at a charge of −3, so a lower state at a charge of −2 may have been missed.", "These further numbers aren't settled. States at a charge of +3, +2, +1 and 0 aren't counted, since the whole cell rearranged. If they are counted, then by r²SCAN's own states, at +3, +2, +1, 0, −1, −2 and −3, (+3/+2) lies 0.10 eV above the valence-band top, (+2/+1) lies 0.34 eV above the valence-band top, the metastable (0/−1) lies 0.77 eV above the valence-band top, (+1/−3) lies 1.02 eV above the valence-band top and the uncounted state at a charge of 0 misses being stable by 0.29 eV. A rearranged cell's energy may include the 0.76 eV that the perfect supercell gains too. At a charge of −2 the search for a trapped hole found one that is bound by 0.69 eV, but without the hole that structure relaxes in PBEsol to 0.14 eV below the counted one at −3. The distortion that traps the hole costs 0.91 eV, so that its light would peak at 2.11 eV.", "The remaining notes are on the crystal's structure and ground state.", "Without spin–orbit coupling, a wide gap in r²SCAN of an oxide of Bi is typically within about 10% of the measured edge of absorption."], "on_the_method": {"known_error": "This sort of defect wasn't checked systematically, but donors' levels deeper than 0.1 eV were 0.4 eV from measured ones on average, and anion vacancies' 0.6 eV; formation energies were 0.5 eV off for Schottky and Frenkel pairs, nearly all in halides, and a like calculation of neutral oxygen vacancies was 0.8 eV off."}}, "run_times": {"this_property": ["Our DFT code, r²SCAN single point (20 atoms, 32 k-points): 12 s on 4 vCPUs (AMD EPYC).", "Our DFT code, HSE06 single point with band energies (20 atoms, 16 k-points, bands at 3 k-points): 63 s on 16 vCPUs (AMD EPYC).", "Our DFT code, r²SCAN single point with band energies (20 atoms, 64 k-points, bands at 4 k-points): 21 s on 4 vCPUs (AMD EPYC).", "Our DFT code, r²SCAN DFPT Γ-point phonons, permittivity and Born charges with their ground state (20 atoms, 32 k-points, further k-points of its own for the field's response): 60 s on 16 vCPUs (AMD EPYC).", "pydefect, finite-size charge corrections, 75 runs: 2 to 12 s each on 4 vCPUs, summing to 3.9 min.", "Its runs, timed or not, include those on the perfect crystal, and any on an element, but not those behind its hull of competing phases."]}}